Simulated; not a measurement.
{"material": "amorphous Si₆₆Al₃₄ oxide", "family": "silicate glasses and oxynitrides", "design": {"base": "Si", "second": "Al", "second_percent": 34, "third": null, "third_percent": 0, "fourth": null, "fourth_percent": 0, "nitrogen": 0}, "nominal_atomic_percent": {"Al": 12.01, "O": 64.66, "Si": 23.32}, "method": "One cell of this glass, which learned potentials quenched from the melt and DFT then relaxed. One cell's values scatter about the glass's. Springs kept the hot anions from pairing. So fast a quench leaves more disorder than a real glass has, and the composition may really crystallise or unmix. VASP then calculated the cells in r²SCAN+rVV10 at one k-point, without spin. A learned potential proposes how the ions follow a strain or a field, and directions in which it slides are pinned. That can leave one cell's modulus a fifth too high. The moduli are Voigt's averages, an upper bound. Neighbours are counted within 1.32 times the cation's usual distance to its three nearest anions, and their means are over the cations. The mean bond length averages each kind of bond's median. The formation energy is from the elements' crystals and molecules, with no correction. The electrons' responses are plain r²SCAN's. The spectrum is of independent electrons on a finer mesh, with the empty bands raised by HSE06's shift. Tauc's line is fitted where α is 30,000 to 200,000 per cm, and no gap is given where it ends well below the cells' lowest transitions. The index is at 633 nm, from ε∞ in a finite field, with that spectrum's dispersion.", "check_against_measurements": {"summary": "Against measurements on dense films and bulk glasses of oxides and oxynitrides, this method's mean error, and its root-mean-square error in a change, were: density 1% low and 5% (45 cases); Young's modulus 18% low and 21% (29 cases); index 1% high and 3% (34 cases); dielectric constant κ 3% low and 37% (76 cases); Tauc gap 13% low and 23% (31 cases, and 1 with no value). Over amorphous materials of all sorts, they were 1% high and 2% for 50 bond lengths, and 1% high and 13% for 53 coordination numbers. No formation energy or thermal conductivity was compared.", "properties": {"density": {"bar": "met", "least_change_taken_as_resolved": "12%"}, "Young's modulus": {"bar": "missed, with an error in a change of 21% (23% among films), against a bar of 11% and 64% for predicting no change", "least_change_taken_as_resolved": "26%"}, "refractive index": {"bar": "missed, with an error in a change of 4.1% among films, against a bar of 3.5% and 19% for predicting no change", "least_change_taken_as_resolved": "7%"}, "dielectric constant κ": {"bar": "missed, with an error in a change of 37% (45% among films), against a bar of 15% and 90% for predicting no change", "least_change_taken_as_resolved": "45%"}, "Tauc gap": {"bar": "missed, with an error in a change of 23%, against a bar of 9% and 39% for predicting no change", "least_change_taken_as_resolved": "26%"}, "mean bond length": {"bar": "missed, with an error in a change of 2.7% among films, against a bar of 2% and 22% for predicting no change", "least_change_taken_as_resolved": "4%"}, "mean coordination number": {"bar": "missed, with an error in a change of 13% (15% among films), against a bar of 10% and 69% for predicting no change", "least_change_taken_as_resolved": "17%"}}}, "atoms_in_the_cell": {"Al": 12, "O": 64, "Si": 23}, "density_g_per_cm3": 2.307, "youngs_modulus_gpa": 71.676, "mean_coordination": 3.971, "mean_bond_length_angstrom": 1.658, "formation_energy_ev_per_atom": -2.991, "static_dielectric_constant": 4.334, "refractive_index": 1.494, "tauc_gap_ev": 6.41, "bulk_modulus_gpa": 48.755, "shear_modulus_gpa": 28.557, "electronic_dielectric_constant": 2.207, "hse06_gap_between_levels_at_gamma_ev": 5.457, "failures": [], "structure_from_the_learned_potential": {"cubic_cell_side_angstrom": 11.29, "positions_angstrom": {"Al": [[8.213, 6.011, 10.538], [2.445, 10.063, 0.935], [5.682, 9.221, 0.587], [7.424, 8.794, 9.303], [8.796, 8.698, 0.821], [2.533, 1.71, 1.51], [6.6, 6.317, 7.913], [8.821, 2.055, 1.962], [7.171, 5.528, 4.722], [3.096, 9.228, 3.83], [2.69, 6.666, 4.374], [4.319, 9.87, 9.726]], "O": [[3.175, 5.334, 1.147], [1.829, 5.676, 3.306], [1.539, 0.076, 7.701], [3.319, 4.29, 9.954], [7.573, 5.531, 9.04], [0.23, 1.662, 6.019], [6.412, 8.718, 3.719], [11.199, 3.791, 4.468], [2.169, 6.546, 8.655], [9.06, 2.651, 3.551], [4.497, 3.618, 6.365], [2.498, 2.33, 8.51], [9.704, 3.049, 0.428], [9.655, 3.507, 9.035], [10.065, 5.395, 10.761], [3.435, 5.911, 5.714], [3.861, 0.037, 8.987], [9.236, 8.073, 2.383], [4.714, 5.965, 7.984], [6.896, 7.966, 7.906], [0.785, 3.792, 9.832], [10.461, 8.251, 4.699], [5.315, 4.111, 0.305], [1.669, 9.354, 10.868], [11.03, 5.7, 8.265], [1.903, 8.261, 4.858], [8.576, 10.005, 9.043], [7.216, 2.583, 1.548], [4.747, 1.883, 4.385], [3.975, 10.611, 4.286], [10.083, 0.257, 7.504], [5.437, 7.76, 1.488], [8.755, 4.987, 4.77], [4.111, 10.005, 0.242], [6.251, 0.043, 3.18], [3.914, 0.84, 2.106], [1.365, 0.265, 1.413], [4.361, 6.493, 10.427], [2.451, 2.118, 11.135], [7.295, 9.717, 1.404], [6.191, 6.096, 3.48], [10.315, 9.242, 0.28], [0.549, 1.349, 3.508], [11.079, 10.08, 2.997], [2.261, 3.171, 2.395], [8.097, 7.765, 10.746], [3.698, 1.127, 6.611], [9.912, 0.732, 1.741], [11.111, 10.612, 9.588], [9.2, 1.074, 9.921], [2.315, 2.805, 5.057], [6.247, 5.558, 6.224], [3.882, 8.482, 8.773], [0.003, 7.943, 9.495], [7.69, 5.077, 0.597], [0.652, 4.694, 1.071], [4.075, 7.659, 3.796], [7.406, 2.972, 10.334], [0.505, 7.794, 6.93], [0.371, 10.253, 5.781], [2.394, 9.147, 2.331], [6.035, 9.443, 10.165], [8.601, 10.136, 3.78], [9.797, 4.854, 2.383]], "Si": [[8.956, 2.608, 10.18], [9.857, 9.104, 3.445], [0.016, 0.272, 2.397], [0.773, 2.421, 4.706], [0.234, 0.246, 6.775], [0.461, 8.665, 5.586], [1.98, 4.7, 2.045], [4.694, 0.522, 3.476], [3.702, 6.937, 9.002], [10.788, 4.592, 9.374], [7.156, 10.007, 3.078], [2.924, 0.849, 8.004], [9.701, 11.103, 9.012], [0.144, 9.281, 10.434], [10.364, 4.539, 0.92], [3.777, 2.354, 5.589], [0.655, 7.056, 8.343], [2.259, 3.077, 9.901], [4.083, 5.049, 11.152], [6.863, 3.691, 0.436], [4.584, 5.202, 6.496], [5.541, 7.509, 3.054], [9.718, 4.07, 3.843]]}}, "structure_relaxed_by_dft": {"cubic_cell_side_angstrom": 11.28, "positions_angstrom": {"Al": [[8.191, 6.008, 10.536], [2.454, 10.038, 0.929], [5.686, 9.207, 0.579], [7.425, 8.781, 9.288], [8.786, 8.69, 0.819], [2.528, 1.71, 1.504], [6.589, 6.306, 7.906], [8.813, 2.041, 1.957], [7.169, 5.517, 4.726], [3.098, 9.219, 3.83], [2.685, 6.667, 4.366], [4.322, 9.867, 9.72]], "O": [[3.166, 5.332, 1.147], [1.815, 5.679, 3.305], [1.542, 0.06, 7.685], [3.315, 4.288, 9.938], [7.546, 5.515, 9.046], [0.235, 1.657, 6.004], [6.415, 8.703, 3.715], [11.202, 3.785, 4.454], [2.156, 6.544, 8.65], [9.064, 2.641, 3.541], [4.491, 3.619, 6.372], [2.468, 2.327, 8.493], [9.686, 3.051, 0.425], [9.636, 3.505, 9.017], [10.038, 5.393, 10.746], [3.423, 5.913, 5.71], [3.85, 0.053, 9.005], [9.222, 8.054, 2.377], [4.704, 5.977, 7.976], [6.923, 7.947, 7.888], [0.776, 3.807, 9.818], [10.452, 8.228, 4.692], [5.305, 4.117, 0.31], [1.675, 9.325, 10.858], [10.998, 5.703, 8.247], [1.904, 8.259, 4.851], [8.587, 9.985, 9.056], [7.208, 2.565, 1.545], [4.763, 1.89, 4.389], [3.956, 10.618, 4.282], [10.079, 0.259, 7.509], [5.444, 7.748, 1.482], [8.752, 4.976, 4.781], [4.119, 9.993, 0.245], [6.244, 0.037, 3.181], [3.92, 0.865, 2.106], [1.382, 0.248, 1.404], [4.349, 6.497, 10.418], [2.423, 2.126, 11.123], [7.294, 9.706, 1.4], [6.183, 6.078, 3.486], [10.308, 9.23, 0.288], [0.569, 1.333, 3.498], [11.078, 10.057, 2.988], [2.235, 3.168, 2.392], [8.084, 7.759, 10.739], [3.707, 1.122, 6.614], [9.92, 0.733, 1.724], [11.115, 10.622, 9.605], [9.188, 1.074, 9.921], [2.326, 2.794, 5.048], [6.236, 5.557, 6.22], [3.878, 8.488, 8.759], [11.265, 7.945, 9.481], [7.682, 5.071, 0.608], [0.643, 4.701, 1.063], [4.074, 7.652, 3.789], [7.388, 2.97, 10.326], [0.506, 7.791, 6.92], [0.358, 10.243, 5.765], [2.403, 9.134, 2.329], [6.034, 9.426, 10.146], [8.604, 10.122, 3.777], [9.779, 4.854, 2.384]], "Si": [[8.938, 2.608, 10.168], [9.856, 9.085, 3.436], [0.031, 0.262, 2.385], [0.784, 2.415, 4.693], [0.233, 0.243, 6.763], [0.462, 8.655, 5.574], [1.966, 4.703, 2.044], [4.694, 0.533, 3.474], [3.69, 6.94, 8.992], [10.762, 4.596, 9.361], [7.156, 9.995, 3.077], [2.918, 0.846, 8.001], [9.7, 11.097, 9.018], [0.147, 9.272, 10.43], [10.346, 4.541, 0.919], [3.785, 2.351, 5.592], [0.642, 7.054, 8.333], [2.243, 3.083, 9.884], [4.074, 5.051, 11.141], [6.849, 3.684, 0.442], [4.574, 5.205, 6.493], [5.539, 7.494, 3.052], [9.714, 4.064, 3.843]]}}, "run_times": ["melt and quench on the learned potential PET-MAD-S 1.6, 6 runs (99 to 102 atoms): 3,842 to 4,333 s each on 4 vCPUs (AMD EPYC, Intel Xeon).", "r²SCAN+rVV10 relaxation in VASP, 6 runs (99 to 102 atoms): 175 to 383 s each on 16 vCPUs (AMD EPYC, Intel Xeon).", "r²SCAN response to a field in VASP, 4 runs (99 to 102 atoms): 692 to 1,531 s each on 16 vCPUs (AMD EPYC, Intel Xeon).", "r²SCAN+rVV10 force constants in VASP, 4 runs (99 to 102 atoms): 385 to 464 s each on 16 vCPUs (AMD EPYC, Intel Xeon).", "r²SCAN+rVV10 elastic constants in VASP, 6 runs (99 to 102 atoms): 600 to 1,109 s each on 16 vCPUs (AMD EPYC, Intel Xeon).", "HSE06 levels in VASP, 4 runs (99 to 102 atoms): 95 to 164 s each on 16 vCPUs (AMD EPYC, Intel Xeon).", "r²SCAN optical spectrum in VASP, 4 runs (99 to 102 atoms): 328 to 402 s each on 16 vCPUs (AMD EPYC, Intel Xeon).", "r²SCAN response to a field in VASP (again, by damped steps, as the Born charges had missed their sum rule), 2 runs (99 to 102 atoms): 1,189 to 1,891 s each on 16 vCPUs (AMD EPYC, Intel Xeon)."]}